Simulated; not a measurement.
{"what": "The least recoil energy that knocks H off a surface, as in sputtering and in the ion step of plasma atomic layer etching", "surface": "bare Si(100), with buckled dimers (p(2×2)), then modified (added HBr: 2 in the cell, or 1.7 per nm²)", "kick": "It's given to the H atom, along the outward normal.", "series": "Other records change the material, its ending, the modifier, its coverage, the kicked atoms or the angle.", "method": "Born–Oppenheimer molecular dynamics in plane-wave PAW DFT, with r²SCAN in VASP, a cutoff of 400 eV and no dipole correction. It has a shifted 2×2 mesh, Gaussian smearing of 0.08 eV, whose free energy it follows, and the PAW files Br, H and Si.", "search": "The kicked atoms are given one common velocity, and the rest start still, at 0 K. Velocity Verlet moves them on VASP's forces, with no thermostat and a time step that keeps each move under about 0.1 Å. As bonds stretch, the electrons are solved again from spin-polarised starts, and a lower state is taken. A trial near the threshold then goes back to about where that state became the lower. The energy that it still gains is added to the outward motion of the kicked atoms and their ligands. A trial ends once the leading atom has turned back, or has come clear, with whatever it carries, by 2.5 Å more than the covalent radii's sum and at least 4 Å, or by 0.8 Å less once it's over the whole slab and pulled by under 0.2 eV/Å. One that does neither in 1.6 ps or 700 steps, or that nears the slab's next image, counts as not leaving. One that is clear counts as leaving if it has energy to spare. That is its kinetic energy along the normal, less the binding that remains and the numerical drift of the total energy, of which a hot molecule, or one with atoms that weren't kicked, is charged only its rise's share. The binding comes from the slab and the fragment calculated apart, each neutral and as it stands. Kicks are tried until one that takes it off and one that doesn't lie within 6%. That assumes that a stronger kick never does less, which can fail where the atom runs into others or can take them with it. Where that seemed likely, a weaker kick was tried too.", "limits": "This is one site and one direction, and counts only the first flight. What leaves is taken to be neutral, and the electrons stay in their lowest state that was found. Their total spin is free to change, which a real flight may be too quick for, and would then cost more. There are no vibrations, which would spread the threshold, and no spin–orbit coupling, which would lower it for a heavy open-shell atom. It isn't the ion energy at which sputtering begins, since an ion passes on only part of its energy, and that has to be turned outwards.", "check_against_measurements": "Three thresholds in r²SCAN were checked against electron-beam damage. A threshold's largest part is the energy to free an atom, which was checked by 24 elements' cohesive energies, without zero-point or spin–orbit terms. In r²SCAN those are a mean of 0.36 eV (6%) off, and the differences between elements 0.51 eV (25%), of which 94% have the right sign. The three thresholds meet the marks that were set beforehand, but those differences miss theirs, of 20%, so a comparison between elemental solids is rough. Its bonds to other elements weren't checked.", "slab": "Br₂H₁₈Si₅₆, over 118 Å². The slab was cut from the bulk crystal, with 7 atomic layers and an H-capped back. The lowest 2 layers and their H are held. Of the surface before its modification: The p(2×2) buckling stands in for the real face's closely related c(4×2). The modified layer is the lowest, in r²SCAN+rVV10 in our DFT code, of those that learned potentials proposed after 4,446 trial structures. A plasma leaves a layer that is less ordered, and often thicker. Its lattice is r²SCAN+rVV10's, from our DFT code. Its free atoms were relaxed in r²SCAN in VASP, to a largest force of 0.03 eV/Å.", "threshold_in_r²SCAN": {"eV": 3.6, "between_eV": [3.507, 3.7], "found": "as the middle of those two kicks, to within 2.7%", "the_H_leaves_just_above_it_as": "H", "ratio_to_the_frozen_removal_energy": 1.03}, "the_kicked_atoms": {"about": "In r²SCAN, before the kick. Bonds are judged by distance, up to 1.25 times the covalent radii's sum, but none is counted between a compound's cations, and only one for an H on a non-metal. Bader's charges scatter by about 0.1 e between like atoms, and divide a bond between the host's own atoms unreliably.", "kicked_mass_Da": 1.0, "depth_of_the_H_under_the_highest_atom_Å": 0.64, "bonds_to_the_rest_Å": {"H–Si": [1.49]}, "Bader_charges_e": {"the_kicked_H": -0.6, "mean_of_the_atoms_that_hold_it": {"Si": 0.74}}, "the_slab's_gap_on_these_k_points_eV": 0.78}, "frozen_removal_energy": {"about": "The energy to take the kicked atoms far away with every atom frozen, theirs and the slab's, as single points on the r²SCAN structure. The slab and the free atoms are each neutral, and each the lowest that a few starting spins led to. The other methods start from r²SCAN's electronic states, and only rVV10 has long-range dispersion. Nothing relaxes, so it's more than a desorption energy.", "eV": {"r²SCAN": 3.5, "r²SCAN+rVV10": 3.51, "PBEsol": 3.49, "RPBE": 3.34, "HSE06": 3.49}, "the_methods": "agree that it costs energy", "spread_eV": 0.18, "spread_%_of_r²SCAN's": 5.1, "moments_in_r²SCAN_μB": {"free H": 1, "the slab that is left": 1.0}}, "trials_in_r²SCAN": [{"kick_eV": 3.507, "outcome": "the H turned back", "after_fs": 42, "steps_calculated": 35, "highest_rise_Å": 2.19, "gained_by_changes_of_spin_state_eV": 0.01, "drift_of_the_total_energy_%_of_the_kick": 0.0}, {"kick_eV": 3.7, "outcome": "H leaves", "after_fs": 19, "steps_calculated": 27, "highest_rise_Å": 2.29, "kinetic_energy_along_the_normal_eV": 0.19, "binding_that_remains_eV": 0.09, "spare_eV": 0.09, "gained_by_changes_of_spin_state_eV": 0.01, "drift_of_the_total_energy_%_of_the_kick": 0.1}, {"kick_eV": 5.201, "outcome": "H leaves", "after_fs": 10, "steps_calculated": 26, "highest_rise_Å": 2.31, "kinetic_energy_along_the_normal_eV": 1.73, "binding_that_remains_eV": 0.08, "spare_eV": 1.64, "gained_by_changes_of_spin_state_eV": 0.01, "drift_of_the_total_energy_%_of_the_kick": 0.1}], "the_slowest_flight_that_left": {"about": "In r²SCAN, after the kick of 3.7 eV. The rise, the kinetic energy and the pull are along the normal, for the centre of mass of the kicked atoms with any ligands that hung on them, less any that have broken away. Their moment is that within the PAW spheres, which hold only part of it.", "columns": ["fs", "rise_Å", "kinetic_energy_eV", "the_cell's_potential_energy_eV", "pull_back_eV_per_Å", "moment_μB"], "rows": [[2.14, 0.53, 2.59, 1.11, 2.96, 0.0], [4.96, 1.05, 1.15, 2.51, 2.43, 0.0], [9.24, 1.56, 0.5, 3.13, 0.78, 0.33], [15.34, 2.05, 0.24, 3.38, 0.3, 0.36]], "hardest_pull_eV_per_Å": 2.96, "at_a_rise_of_Å": 0.53, "as_H_comes_clear": {"angle_from_the_normal_deg": 27, "kinetic_energy_of_its_sideways_motion_eV": 0.05, "kinetic_energy_of_the_slab_eV": 0.03, "largest_move_of_an_atom_of_the_slab_Å": 0.07}}, "least_energy_of_a_particle_that_could_give_the_kick": {"about": "By the kinematics of one elastic head-on collision, from the r²SCAN threshold. They hold only for one direct hit from behind the atom, as by an electron that has crossed a thin foil, and aren't thresholds for a plasma's ions.", "an_ion_eV": {"He": 5.61, "Ne": 19.9, "Ar": 37.5, "Kr": 76.7, "Xe": 119.0}, "an_electron_keV": 1.65}, "tests_of_the_method": {"The frozen removal energy in r²SCAN on a Γ-centred 3×3 mesh": {"eV": 3.5, "difference_eV": 0.0, "difference_%": 0.0}}, "structure": {"about": "In Å, with atoms counted from 0.", "cell": [[10.872, 0.0, 0.0], [0.0, 10.872, 0.0], [0.0, 0.0, 25.0]], "symbols": ["Si", "Si", "Si", "Si", "Si", "Si", "Si", "Si", "Si", "Si", "Si", "Si", "Si", "Si", "Si", "Si", "H", "H", "H", "H", "H", "H", "H", "H", "H", "H", "H", "H", "H", "H", "H", "H", "Si", "Si", "Si", "Si", "Si", "Si", "Si", "Si", "Si", "Si", "Si", "Si", "Si", "Si", "Si", "Si", "Si", "Si", "Si", "Si", "Si", "Si", "Si", "Si", "Si", "Si", "Si", "Si", "Si", "Si", "Si", "Si", "Si", "Si", "Si", "Si", "Si", "Si", "Si", "Si", "H", "Br", "Br", "H"], "positions": [[5.436, 5.436, 2.928], [8.154, 8.154, 2.928], [5.436, 0.0, 2.928], [8.154, 2.718, 2.928], [0.0, 5.436, 2.928], [2.718, 8.154, 2.928], [0.0, 0.0, 2.928], [2.718, 2.718, 2.928], [9.513, 6.795, 4.287], [1.359, 9.513, 4.287], [9.513, 1.359, 4.287], [1.359, 4.077, 4.287], [4.077, 6.795, 4.287], [6.795, 9.513, 4.287], [4.077, 1.359, 4.287], [6.795, 4.077, 4.287], [4.622, 4.638, 2.007], [6.25, 6.233, 2.007], [7.356, 7.339, 2.007], [8.951, 8.968, 2.007], [4.644, 10.056, 2.0], [6.227, 0.815, 2.0], [7.338, 1.927, 2.0], [8.969, 3.509, 2.0], [0.791, 6.251, 2.0], [10.08, 4.62, 2.0], [3.533, 8.945, 2.0], [1.903, 7.362, 2.0], [0.814, 0.798, 2.007], [10.057, 10.074, 2.007], [1.92, 1.904, 2.007], [3.515, 3.532, 2.007], [8.189, 5.404, 5.646], [0.024, 8.131, 5.642], [8.124, 0.035, 5.642], [10.848, 2.741, 5.642], [2.683, 5.467, 5.646], [5.422, 8.166, 5.646], [2.747, 10.837, 5.642], [5.449, 2.705, 5.646], [1.345, 6.797, 7.099], [4.082, 9.494, 7.088], [1.359, 1.346, 6.901], [4.059, 4.086, 6.92], [6.812, 6.785, 6.92], [9.513, 9.526, 6.9], [6.789, 1.377, 7.088], [9.526, 4.075, 7.099], [0.0, 5.436, 8.52], [2.726, 8.141, 8.501], [0.0, 0.0, 8.225], [2.687, 2.726, 8.227], [5.436, 5.435, 8.252], [8.185, 8.146, 8.225], [5.436, 10.872, 8.473], [8.146, 2.73, 8.5], [4.066, 6.638, 9.787], [6.894, 9.467, 9.718], [3.977, 1.404, 9.72], [6.805, 4.231, 9.787], [9.386, 6.833, 9.756], [1.291, 9.593, 9.718], [9.58, 1.279, 9.718], [1.486, 4.039, 9.757], [3.122, 4.989, 11.21], [6.145, 7.4, 10.5], [2.183, 0.516, 10.963], [4.727, 3.47, 10.503], [7.75, 5.881, 11.207], [10.374, 8.635, 10.91], [8.688, 10.355, 10.962], [0.497, 2.237, 10.909], [2.563, 0.162, 12.357], [-0.127, 2.796, 12.994], [11.0, 8.074, 12.993], [8.305, 10.713, 12.354]], "held_atoms": [0, 1, 2, 3, 4, 5, 6, 7, 8, 9, 10, 11, 12, 13, 14, 15, 16, 17, 18, 19, 20, 21, 22, 23, 24, 25, 26, 27, 28, 29, 30, 31], "kicked_atoms": [72], "direction_of_the_kick": [0, 0, 1], "moves_of_over_0.2_Å_by_the_end_of_the_trial_at_3.7_eV": {"H 72": [-0.35, 0.33, 2.29]}}, "run_times": ["r²SCAN relaxation in VASP (76 atoms): 215 s on 32 vCPUs (AMD EPYC).", "single point in VASP (r²SCAN), 6 runs (75 to 76 atoms): 101 to 301 s each on 32 vCPUs (AMD EPYC, Intel Xeon).", "single points of a free atom or molecule in VASP, in several spin states (r²SCAN) (1 atoms): 19 s on 16 vCPUs (Intel Xeon).", "a leg of a r²SCAN trajectory in VASP, 3 runs (76 atoms): 1,327 to 2,163 s each on 32 vCPUs (AMD EPYC, Intel Xeon).", "single points in VASP (r²SCAN, r²SCAN+rVV10, PBEsol, RPBE), 2 runs (75 to 76 atoms): 101 to 979 s each on 32 vCPUs (AMD EPYC, Intel Xeon).", "single points of a free atom or molecule in VASP, in several spin states (r²SCAN, r²SCAN+rVV10, PBEsol, RPBE) (1 atoms): 44 s on 16 vCPUs (Intel Xeon).", "r²SCAN single point in VASP, with Bader's charges by critic2 (76 atoms): 102 s on 32 vCPUs (AMD EPYC).", "single points in VASP (r²SCAN, HSE06), 2 runs (75 to 76 atoms): 722 to 1,155 s each on 32 vCPUs (AMD EPYC).", "single points of a free atom or molecule in VASP, in several spin states (r²SCAN, HSE06) (1 atoms): 64 s on 16 vCPUs (AMD EPYC)."]}